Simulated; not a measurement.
{"formula": "Zr2Pd2Cu2InGa", "space_group": "P-4m2", "property": "relaxed structure and formation energy", "method": {"name": "r²SCAN", "program": "dft", "known_error": "On alloys and other crystals with few anions or none in our tests, it missed measured formation enthalpies by 0.05 eV per atom and volumes by 1.5% on average. Its competing phases and elements may have used any of our builds. Put on one zero, their energies agreed within 0.13 meV per atom in nine of ten, but about one magnetic run in fifty ended in another state."}, "notes": ["A learned potential took the relaxation's first steps, and DFT finished it. No distortion of lower symmetry was looked for, except any that an order of spins or orbitals brings, so the crystal may be unstable against one.", "The hull is built from a list of measured and predicted phases of these elements, in the same method. Most of those were relaxed by a learned potential and then loosely by DFT, which in a few left the potential's cell as it was.", "In our tests the cohesive energies of 22 transition metals missed by 0.4 eV per atom on average, and a compound carries its elements' errors in proportion.", "The states at the Fermi level are averaged over about 0.1 eV.", "A label such as Zr1 counts that element's sites, in the structure's order.", "Our list of phases has no other structure of this formula, so none was compared."], "values": {"formation_energy_eV_per_atom": -0.537, "energy_above_hull_meV_per_atom": 43, "cohesive_energy_eV_per_atom": 4.61, "band_gap_eV": 0.0, "states_at_fermi_level_per_eV_per_atom": 0.35, "unenhanced_sommerfeld_coefficient_mJ_per_K2_per_mol_of_atoms": 0.83, "density_g_per_cm3": 8.95, "volume_Å3_per_atom": 16.4, "magnetic_order": "none", "dimensions_of_bonding": 3, "is_polar": false, "nearest_neighbours_Å": {"Pd–Ga": 2.72, "Zr–Pd": 2.72, "Zr–Cu": 2.73, "Cu–In": 2.82}, "neighbours": {"Zr1": "4 Cu at 2.82 Å, 4 Pd at 2.82 Å, 4 In at 3.20 Å and 2 Ga at 3.21 Å", "Zr2": "4 Pd at 2.72 Å, 4 Cu at 2.73 Å, 4 Ga at 3.20 Å and 2 In at 3.21 Å", "Pd": "4 Zr (2 at 2.72 and 2 at 2.82 Å), 2 Ga at 2.72 Å, 2 In at 2.82 Å and 5 Cu (1 at 3.05 and 4 at 3.20 Å)", "Cu": "4 Zr (2 at 2.73 and 2 at 2.82 Å), 2 Ga at 2.73 Å, 2 In at 2.82 Å and 5 Pd (1 at 3.05 and 4 at 3.20 Å)", "In": "4 Cu at 2.82 Å, 4 Pd at 2.82 Å and 6 Zr (4 at 3.20 and 2 at 3.21 Å)", "Ga": "4 Pd at 2.72 Å, 4 Cu at 2.73 Å and 6 Zr (4 at 3.20 and 2 at 3.21 Å)"}, "lowest_mixture_of_other_formulas": [{"formula": "ZrPdCuIn", "space_group": "F-43m", "share_of_atoms": 0.364, "formation_energy_eV_per_atom": -0.532, "structure_is_from": "our own calculations"}, {"formula": "ZrPdGa", "space_group": "P2_1/m", "share_of_atoms": 0.307, "formation_energy_eV_per_atom": -0.814, "structure_is_by_analogy": true}, {"formula": "ZrPdCu4", "space_group": "F-43m", "share_of_atoms": 0.204, "formation_energy_eV_per_atom": -0.342, "structure_is_from": "OQMD"}, {"formula": "ZrCuGa", "space_group": "P-6m2", "share_of_atoms": 0.068, "formation_energy_eV_per_atom": -0.512, "structure_is_by_analogy": true}, {"formula": "Pd2In3", "space_group": "P-3m1", "share_of_atoms": 0.057, "formation_energy_eV_per_atom": -0.556, "structure_is_from": "the Materials Project"}], "energy_above_that_mixture_meV_per_atom": 43}, "structure": {"cell": {"a": 4.519, "c": 6.425}, "sites": [["Zr", "1a", 0, 0, 0], ["Zr", "1c", 0.5, 0.5, 0.5], ["Pd", "2g", 0, 0.5, 0.2632], ["Cu", "2g", 0, 0.5, 0.7371], ["In", "1b", 0.5, 0.5, 0], ["Ga", "1d", 0, 0, 0.5]], "relaxed_in": "r²SCAN", "before_relaxation": {"source": "a calculated one from the Open Quantum Materials Database", "space_group": "P-4m2", "cell": {"a": 4.557, "c": 6.483}, "sites": [["Zr", "1a", 0, 0, 0], ["Zr", "1c", 0.5, 0.5, 0.5], ["Pd", "2g", 0, 0.5, 0.2629], ["Cu", "2g", 0, 0.5, 0.7388], ["In", "1b", 0.5, 0.5, 0], ["Ga", "1d", 0, 0, 0.5]]}}, "notes_on_the_results": {"notes": ["The formation energy is relative to ω-Zr (lower in r²SCAN than its usual form), fcc Pd (ferromagnetic in r²SCAN, unlike the real metal; the moments lower that metal by about 10 meV per Pd atom), fcc Cu, tetragonal In and α-Ga.", "No lower state came from starting with parallel spins."]}, "run_times": {"relaxation_and_ground_state": ["The learned potential PET-MAD, first guess at the structure, which DFT may not use (8 atoms): 19 s on 4 vCPUs (AMD EPYC).", "r²SCAN single point, 5 runs (8 atoms): from 5 s (256 k-points, light settings) to 18 s (256 k-points, spin-polarised, light settings) on 4 vCPUs (AMD EPYC), summing to 53 s.", "r²SCAN relaxation (8 atoms, 256 k-points, 4 steps): 13 s on 4 vCPUs (AMD EPYC).", "r²SCAN single point with band energies (8 atoms, 360 k-points, bands at 160 k-points): 33 s on 4 vCPUs (AMD EPYC).", "Together these used 7.9 vCPU-minutes."]}}